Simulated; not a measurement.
{"step": "Ir(acac)(CO)2* → Ir(CO)2* + acac*", "covered_by": "Si*, 12 in the cell, or 7.4 a nm²", "abbreviations": {"acac": "acetylacetonate, C5H7O2"}, "face": "Ir(111)", "about": "Part of a network of reactions for the thermal atomic layer deposition of Ir on itself. The slab was cut from the crystal at rev-vdW-DF2's lattice (a = 3.859 Å), and is 11.1 Å thick, with its lowest 67% of atoms held. In rev-vdW-DF2's tests of this slab with Cl, CO and an adatom, a finer k-mesh than the energies' moved an energy of adsorption by up to 0.02 eV (1.0%), a wider cell (where the site was the same) by 0.05 eV (2.3%), and more held layers by 0.06 eV (2.9%), where the percentages are of those energies' mean size.", "method": "Plane-wave PAW DFT in our DFT code. rev-vdW-DF2 made the structures and vibrations, from starts that learned potentials proposed, and r²SCAN+rVV10, optB88-vdW and RPBE are single points on those structures. optB88-vdW is close kin to rev-vdW-DF2, so their agreement shows little. RPBE has no dispersion, so it binds large fragments too weakly, to the slab and to each other. A star marks what is adsorbed. Energies are electronic, with no zero-point energy unless they say so. PET-MAD ran with D3 dispersion. The slab is Ir150, with its lowest 100 atoms held, in a cell of 1.61 nm² by 30 Å, with a dipole correction. Its k-mesh is 2×2 shifted for structures and 3×3 shifted for energies, which are extrapolated from a Gaussian smearing of 0.2 eV. Each energy had a search for lower electronic states. rev-vdW-DF2's also tested for a magnet, and the other methods have spin only where it found one. In a bond or a structure the slab's atoms are marked (s) and the layer's (l), and z is from the slab's highest atom under the layer alone. Atoms count as bonded within 1.22 times the sum of their covalent radii plus 0.1 Å, and hollows of different stacking aren't told apart. Wavenumbers are with the slab held still, so by the reduced mass the stretch of a bond to one of its atoms is too low, by up to about half where that atom is much the lighter. The layer is held still too, so the stretch of a heavy atom's bond to one of its light atoms can be several times too low. The layer serves as the surface. Its atoms stay near their places in the lowest arrangement found in which all touch the slab, and none of the slab's moves by over about 1.8 Å. Each energy is taken against that layer alone. Whatever the equation names is added to the whole layer. Whether such a layer would form, or last at a process's temperature, isn't tested here. Each reactant and product is at its lowest found, in a cell of its own with the whole layer.", "the_layer_alone_in_rev-vdW-DF2": {"copies_by_their_bonds": {"Si to 3 Ir": 12}, "contacts_of_bonding_length_between_copies": {"Si–Si": 10}}, "search": "The learned potential PET-MAD began 32 scans, and refined the lowest. DFT tried 4 of its lowest paths, and a lower one may exist. Moves between sites are taken to be faster than the step.", "known_errors": ["Against 15 barriers of small molecules on Ru, Rh, Ir and NiAl, derived from measurements (three are those of functionals that match molecular beams, one of them RPBE), the mean absolute error was 0.41 eV (46% of the mean size) in rev-vdW-DF2, 0.50 (55%) in r²SCAN+rVV10, 0.35 (39%) in optB88-vdW and 0.16 (18%) in RPBE. On average rev-vdW-DF2 put the 7 from the gas 0.56 eV (77%) too low, the 5 splittings on the surface 0.29 eV (31%) too low and the 3 recombinations 0.28 eV (22%) too high. In rev-vdW-DF2, 29 differences between them of over 0.2 eV (0.87 on average) were 58% off, and 86% had the right sign. So rev-vdW-DF2 missed our pass mark (0.2 eV and 25%, with differences under 50% off and 85% right in sign). RPBE met it. Trends between faces are barely tested. No measured case had a halogen, a precursor or a large ligand, or was on Mo or a silicide.", "In all 26 whole reactions that were checked against tabulated enthalpies (of metal halides, carbonyls and RuO₄), all four methods put the way from the gaseous precursor to the film too far uphill, by a mean 1.6 to 1.9 eV a molecule (47% to 57% of the mean size). Their spread doesn't show this error, and how it's shared among the steps is unknown.", "That check is of clean faces. Among spectators only two values were checked, water's binding among O on Ru and CO's barrier to burning among O on Rh (with 0.44 of a layer, against the measured 0.5), and the mean absolute error was 0.18 eV (20% of the mean size) in rev-vdW-DF2, 0.33 (37%) in r²SCAN+rVV10, 0.18 (21%) in optB88-vdW and 0.27 (30%) in RPBE. These are too few for a pass.", "A lower arrangement may exist. A fragment that is no step's reactant has seldom had such a start.", "Of 161 random states and tops on covered faces, a search twice as long from another seed found one lower by over 0.1 eV for 29 (18%), by 1.12 eV at most, and only a higher one for 25. It found one for 1 of the 2 that had none.", "In 14 random cases with no spin in the narrower cells, VASP's r²SCAN+rVV10 gave the saddles' heights over their two ends within 0.008 eV of this program's on average (1.0% of their mean size), and 0.04 eV at worst."], "outcome": "The top is a saddle that was converged on DFT's forces, with a negative curvature along its mode. DFT relaxations from its two sides gave the structures before and after it. Those could stop at 0.05 eV/Å, so either may be a shelf and no true minimum.", "top_above_the_reactants_eV": {"covered": {"r²SCAN+rVV10": 0.84, "optB88-vdW": 0.47, "RPBE": 0.21}, "clean": {"rev-vdW-DF2": 1.16, "r²SCAN+rVV10": 1.17, "optB88-vdW": 1.21}}, "top_above_the_free_molecule_eV": {"covered": {"r²SCAN+rVV10": -1.95, "optB88-vdW": -1.57, "RPBE": -0.19, "signs": "agree"}, "clean": {"rev-vdW-DF2": -1.83, "r²SCAN+rVV10": -2.4, "optB88-vdW": -1.79, "RPBE": 0.5}}, "rise_of_the_top_from_the_clean_face_eV": {"r²SCAN+rVV10": 0.45, "optB88-vdW": 0.22, "RPBE": -0.69, "signs": "differ, but only by RPBE's"}, "rates": {"about": "By transition-state theory, at kT/h over the highest in free energy of the top and the two sides, with no tunnelling, diffusion or count of equivalent paths. Where two fragments meet, a constant is per site, and is to be multiplied by both coverages. The adsorbate's atoms vibrate harmonically on a rigid slab, with imaginary modes and those under 50 cm⁻¹ raised to that, which understates the entropy of what is loosely bound. They leave out the layer's own vibrations and the entropy of its arrangements. The products apart have no energy here, so no rise to them is counted.", "°C": [200, 300, 400], "forward": {"rev-vdW-DF2_zero_point_change_to_the_top_eV": -0.05, "rev-vdW-DF2_prefactor_over_the_top_at_300_°C_per_s": "4.5e+14", "log10_rate_constant_per_s": {"rev-vdW-DF2": [8.9, 10.0, 10.7], "r²SCAN+rVV10": [6.1, 7.7, 8.8], "optB88-vdW": [10.1, 11.0, 11.6], "RPBE": [12.8, 13.1, 13.1], "range": [6.7, 5.4, 4.3], "range_without_RPBE": [4.0, 3.3, 2.8]}}, "from_the_gas": {"about": "Of an ideal gas that is trapped at every collision, and then either leaves or takes this step, on 15 sites a nm².", "collisions_per_site_and_s_at_10_Pa": [4300.0, 3900.0, 3600.0], "log10_chance_per_collision": {"rev-vdW-DF2": [0.0, 0.0, 0.0], "r²SCAN+rVV10": [0.0, 0.0, 0.0], "optB88-vdW": [0.0, 0.0, 0.0], "RPBE": [-1.6, -2.0, -2.4], "range": [1.6, 2.0, 2.4], "range_without_RPBE": [0.0, 0.0, 0.0]}}}, "in_rev-vdW-DF2": {"apart": {"Ir(acac)(CO)2*": "Ir to 2 Si; C to 1 Si (×2)"}, "along_the_path": {"before": {"eV_against_the_top_on_the_structures_mesh": -0.41, "parting_Ir1–O15_Å": 2.15, "bonded": "Ir to 2 Si; C to 1 Si"}, "top": {"eV_against_the_top_on_the_structures_mesh": 0.0, "parting_Ir1–O15_Å": 3.66, "bonded": "Ir to 2 Si; C to 1 Si"}, "after": {"eV_against_the_top_on_the_structures_mesh": -1.36, "parting_Ir1–O15_Å": 3.85, "bonded": "Ir to 3 Ir and 3 Si; O to 1 Si; C to 1 Si (×2)"}}, "at_the_top": {"bonds_to_the_slab_Å": {"Ir1–Si(l)": [2.35, 2.42], "C8–Si(l)": [1.92]}, "own_bonds_Å": {"C2–C6": 1.5, "C6–O7": 1.22, "C6–C8": 1.54, "C8–C10": 1.53, "C10–C11": 1.5, "C10–O15": 1.22, "Ir1–C16": 1.89, "C16–O17": 1.15, "Ir1–C18": 1.91, "C18–O19": 1.15}, "bader_charge_e": -1.04, "bader_charges_e": {"Ir1": -0.06, "C2": -0.02, "C6": 1.0, "O7": -1.09, "C8": -0.69, "C10": 0.99, "C11": -0.01, "O15": -1.11, "C16": 0.95, "O17": -1.09, "C18": 0.96, "O19": -1.1}, "work_function_eV": {"the_layer_alone": 5.2, "with_it": 5.17}, "wavenumbers_cm-1": "32i 21 38 45 50 55 58 67 71 71 89 109 114 124 134 142 185 262 332 381 408 424 451 456 474 487 495 532 613 654 787 837 917 946 960 1010 1061 1114 1149 1223 1326 1328 1394 1400 1410 1412 1675 1710 1983 2019 2887 2917 2928 2977 2984 3055 3057", "structure_Å": "Ir1 0.00 0.00 3.48; C2 -4.47 1.29 4.23; H3 -4.58 0.48 4.97; H4 -5.35 1.94 4.25; H5 -4.42 0.86 3.22; C6 -3.21 2.07 4.50; O7 -2.41 1.77 5.36; C8 -3.02 3.33 3.63; H9 -3.91 3.96 3.82; C10 -1.73 4.07 3.99; C11 -1.88 5.38 4.72; H12 -2.52 6.06 4.13; H13 -2.40 5.20 5.68; H14 -0.90 5.83 4.90; O15 -0.65 3.60 3.68; C16 1.25 0.32 4.85; O17 1.95 0.63 5.72; C18 -1.22 -1.17 4.37; O19 -1.96 -1.90 4.86; Si(l) -1.59 0.60 1.75; Si(l) 1.21 1.00 1.72; Si(l) -3.03 3.13 1.72"}}, "run_times": ["a search for a fragment's layers with the learned potential PET-MAD (179 atoms): 1,794 s on 16 vCPUs (AMD EPYC).", "anneals by molecular dynamics, and relaxations with a learned potential, and not DFT (162 atoms): 103 s on one shared H100.", "relaxations with a learned potential, and not DFT (162 atoms): 1 s on one shared H100.", "rev-vdW-DF2 relaxation of a slab in our DFT code, 4 runs (162 atoms): 174 to 242 s each on 16 vCPUs (AMD EPYC, Intel Xeon).", "a run of our DFT code that needed more memory, 3 runs (162 to 181 atoms): 248 to 461 s each on 16 vCPUs (AMD EPYC, Intel Xeon).", "rev-vdW-DF2 single point on a slab in our DFT code, with a search for lower electronic states, 3 runs (162 to 181 atoms): 625 to 1,584 s each on 32 vCPUs (AMD EPYC, Intel Xeon).", "a search for a fragment's poses with the learned potential PET-MAD (181 atoms): 5,203 s on 16 vCPUs (AMD EPYC).", "a search for a step's saddles with the learned potential PET-MAD (181 atoms): 5,300 s on 16 vCPUs (AMD EPYC).", "rev-vdW-DF2 search for a saddle and its ends in our DFT code, with the learned potential PET-MAD choosing the steps (181 atoms): 6,465 s on 16 vCPUs (AMD EPYC).", "r²SCAN+rVV10 single point on a slab in our DFT code, with a search for lower electronic states, 2 runs (162 to 181 atoms): 712 to 888 s each on 16 vCPUs (AMD EPYC).", "optB88-vdW single point on a slab in our DFT code, with a search for lower electronic states, 2 runs (162 to 181 atoms): 249 to 338 s each on 16 vCPUs (AMD EPYC).", "RPBE single point on a slab in our DFT code, with a search for lower electronic states, 2 runs (162 to 181 atoms): 132 to 290 s each on 16 vCPUs (AMD EPYC, Intel Xeon).", "rev-vdW-DF2 single point on a slab in our DFT code, with a search for lower electronic states (162 atoms): 105 s on 16 vCPUs (AMD EPYC).", "rev-vdW-DF2 force constants of an adsorbate by finite differences in our DFT code, 4 runs (181 atoms): 2,134 to 6,130 s each on 16 vCPUs (Intel Xeon)."]}